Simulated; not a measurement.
{"formula": "Ag4Zn2Ga", "space_group": "Cmmm", "property": "plasma frequency and Fermi velocity", "method": {"name": "r²SCAN", "program": "The DFT code and BoltzTraP2 26.3.1", "known_error": "In our tests on 28 metals, its plasma frequencies missed the measured ones by 13% in the median and were mostly too high, most of all in the magnets Fe and FeSn, at 1.7 and 2.6 times the measured."}, "notes": ["BoltzTraP2 interpolated the bands from 1884 irreducible k-points. The sums over the Fermi surface are at 300 K, without spin–orbit coupling. The plasma frequency is Drude's, unscreened. All electrons are taken to have one mean free path λ, which isn't calculated. Correlations that make electrons heavier are left out."], "values": {"plasma_frequency_eV": 6.36, "rms_fermi_velocity_1e5_m_per_s": 9.4, "resistivity_times_mean_free_path_1e-16_ohm_m2": 12.2, "lowest_plasma_frequency_eV": 5.22, "highest_plasma_frequency_eV": 7.35, "resistivity_times_mean_free_path_along_best_axis_1e-16_ohm_m2": 9.58, "resistivity_times_mean_free_path_along_worst_axis_1e-16_ohm_m2": 16.7}, "structure": {"cell": {"a": 7.102, "b": 8.072, "c": 4.161}, "sites": [["Ag", "4e", 0.25, 0.25, 0], ["Ag", "4h", 0.2995, 0, 0.5], ["Zn", "4j", 0, 0.2181, 0.5], ["Ga", "2a", 0, 0, 0]], "relaxed_in": "r²SCAN", "starting_structure": "a calculated one from the Alexandria database"}, "ground_state": {"method": "r²SCAN", "program": "dft", "energy_above_hull_meV_per_atom": 69, "magnetic_order": "none"}, "notes_on_the_results": {"notes": ["The plasma frequency is 7.35 eV along c, 6.33 along b and 5.22 along a, with a root mean square of 6.36. On their own k-mesh, these sums have 0.30 states per eV and atom at the Fermi level.", "The resistivity times λ is 9.58 × 10⁻¹⁶ Ω m² along c, 12.2 along b and 16.7 along a, with a harmonic mean of 12.2."]}, "run_times": {"this_property": ["r²SCAN single point with band energies (7 atoms, 360 k-points, bands at 112 k-points): 14 s on 4 vCPUs (AMD EPYC).", "r²SCAN single point with band energies, 7 runs (7 atoms, 360 k-points): from 9 s (bands at 283 k-points) to 16 s (bands at 942 k-points) on 16 vCPUs (AMD EPYC), summing to 80 s.", "BoltzTraP2, band interpolation and Boltzmann transport, 4 runs (7 atoms, 5 bands): from 10 s (283 irreducible k-points) to 21 s (1,884 irreducible k-points) on 4 vCPUs (Intel Xeon), summing to 53 s.", "Together these used 26 vCPU-minutes."]}}